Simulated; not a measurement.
{"formula": "Y3NbO7", "space_group": "P-1", "property": "electric field gradients and quadrupole couplings", "method": {"name": "r²SCAN", "program": "dft", "known_error": "In our tests on 74 crystals, 83 quadrupole couplings of various elements lay typically 10% from the measured ones, and within 25% four times in five, though small ones can be far off."}, "notes": ["The gradients are for atoms at rest. Vzz is the tensor's principal value of largest size. A coupling is the size of eQVzz/h, for the isotope's tabulated quadrupole moment Q (Stone, IAEA, INDC(NDS)-0833, 2021). A site's number counts its element's sites in the structure's order.", "The remaining notes are on the crystal's structure and ground state.", "In a wide-gap oxide of Ti, V, Nb, Ta, Mo or W, the gap in r²SCAN is typically 0 to 15% below the measured edge of absorption, by our tests."], "caution": "Some of these results are doubtful; see the notes after them.", "structure": {"cell": {"a": 6.329, "b": 6.445, "c": 7.541, "alpha": 73.21, "beta": 89.73, "gamma": 82.4}, "sites": [["Y", "2i", 0.2638, 0.4579, 0.3911], ["Y", "2i", 0.2634, 0.4631, 0.8838], ["Y", "2i", 0.4547, 0.993, 0.25], ["Nb", "1a", 0, 0, 0], ["Nb", "1b", 0, 0, 0.5], ["O", "2i", 0.0746, 0.6672, 0.6054], ["O", "2i", 0.0785, 0.6774, 0.0528], ["O", "2i", 0.0879, 0.9572, 0.2618], ["O", "2i", 0.2904, 0.0684, 0.5175], ["O", "2i", 0.2914, 0.071, 0.9492], ["O", "2i", 0.4426, 0.3476, 0.1649], ["O", "2i", 0.4602, 0.3609, 0.6594]], "relaxed_in": "r²SCAN", "starting_structure": "a guess, made by putting other elements into another crystal's structure, and relaxing or resizing it with learned potentials"}, "values": {"sites": {"Y1": {"Vzz_1e21_V_per_m2": 10.4, "asymmetry": 0.95}, "Y2": {"Vzz_1e21_V_per_m2": 5.95, "asymmetry": 0.84}, "Y3": {"Vzz_1e21_V_per_m2": -12.0, "asymmetry": 0.37}, "Nb1": {"Vzz_1e21_V_per_m2": 9.67, "asymmetry": 0.65, "Vzz_axis": "at 67° to its shortest bond (to O)", "isotope": "93Nb", "quadrupole_coupling_size_MHz": 74.8, "highest_NQR_line_MHz": 12.0}, "Nb2": {"Vzz_1e21_V_per_m2": 11.8, "asymmetry": 0.72, "Vzz_axis": "at 72° to its shortest bond (to O)", "isotope": "93Nb", "quadrupole_coupling_size_MHz": 90.9, "highest_NQR_line_MHz": 14.5}, "O1": {"Vzz_1e21_V_per_m2": 1.96, "asymmetry": 0.73, "isotope": "17O", "quadrupole_coupling_size_MHz": 1.21, "highest_NQR_line_MHz": 0.336}, "O2": {"Vzz_1e21_V_per_m2": 1.7, "asymmetry": 0.5, "isotope": "17O", "quadrupole_coupling_size_MHz": 1.05, "highest_NQR_line_MHz": 0.302}, "O3": {"Vzz_1e21_V_per_m2": -1.19, "asymmetry": 0.64, "isotope": "17O", "quadrupole_coupling_size_MHz": 0.736, "highest_NQR_line_MHz": 0.207}, "O4": {"Vzz_1e21_V_per_m2": -1.73, "asymmetry": 0.9, "isotope": "17O", "quadrupole_coupling_size_MHz": 1.07, "highest_NQR_line_MHz": 0.287}, "O5": {"Vzz_1e21_V_per_m2": -1.55, "asymmetry": 0.87, "isotope": "17O", "quadrupole_coupling_size_MHz": 0.962, "highest_NQR_line_MHz": 0.26}, "O6": {"Vzz_1e21_V_per_m2": -2.27, "asymmetry": 0.69, "isotope": "17O", "quadrupole_coupling_size_MHz": 1.4, "highest_NQR_line_MHz": 0.39}, "O7": {"Vzz_1e21_V_per_m2": -2.67, "asymmetry": 0.32, "isotope": "17O", "quadrupole_coupling_size_MHz": 1.66, "highest_NQR_line_MHz": 0.487}}}, "ground_state": {"method": "r²SCAN", "program": "dft", "energy_above_hull_meV_per_atom": 7, "magnetic_order": "none"}, "notes_on_the_results": {"notes": ["By Löwdin's projections, Nb1's d orbitals hold 3.02 electrons, and dxy + dx²−y² − (dxz + dyz)/2 − dz² is +0.07, with z along the axis of Vzz; Nb2's d orbitals hold 3.01 electrons, and dxy + dx²−y² − (dxz + dyz)/2 − dz² is +0.05, with z along the axis of Vzz. These counts move charge from anions to cations, so they compare only between sites with like neighbours, and to about 0.03 electron. A positive imbalance makes Vzz more positive, but uneven p orbitals, which aren't counted, often outweigh it.", "Where the asymmetry is near 1, Vzz's sign and axis say little."]}, "run_times": {"this_property": ["r²SCAN single point with electric field gradients (22 atoms, 144 k-points): 9 s on 16 vCPUs (AMD EPYC).", "r²SCAN single point (22 atoms, 144 k-points): 27 s on 16 vCPUs (AMD EPYC).", "Together these used 9.6 vCPU-minutes."]}}